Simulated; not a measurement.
{"formula": "Cu3Sn", "space_group": "I4/mmm", "property": "electric field gradients and quadrupole couplings", "method": {"name": "r²SCAN", "program": "dft", "known_error": "In our tests on 74 crystals, 83 quadrupole couplings of various elements lay typically 10% from the measured ones, and within 25% four times in five, though small ones can be far off."}, "notes": ["The gradients are for atoms at rest. Vzz is the tensor's principal value of largest size. A coupling is the size of eQVzz/h, for the isotope's tabulated quadrupole moment Q (Stone, IAEA, INDC(NDS)-0833, 2021). A site's number counts its element's sites in the structure's order.", "Spin–orbit coupling is left out, which can move the gradients at and beside Sn. In our tests it moved some heavy elements' by next to nothing, and Bi's in Bi₂Se₃ by over half.", "The remaining notes are on the crystal's structure and ground state.", "r²SCAN puts grey tin, the reference for Sn, about 0.1 eV per atom too far below white tin, the metal (against the real difference in Mehl et al., arXiv:2010.07168). So a metal's formation energy can be about 0.1 eV too high for each Sn atom, as our fit to measured intermetallics also finds, with a wide scatter. That changes its energy above the hull only where elemental Sn is a competing phase."], "caution": "Some of these results are doubtful; see the notes after them.", "structure": {"cell": {"a": 3.851, "c": 7.552}, "sites": [["Cu", "2a", 0, 0, 0], ["Cu", "4d", 0, 0.5, 0.25], ["Sn", "2b", 0, 0, 0.5]], "relaxed_in": "r²SCAN", "starting_structure": "a calculated one from the Alexandria database"}, "values": {"sites": {"Cu1": {"Vzz_1e21_V_per_m2": -1.58, "asymmetry": 0.0, "Vzz_axis": "along c", "isotope": "63Cu", "quadrupole_coupling_size_MHz": 8.39, "highest_NQR_line_MHz": 4.19}, "Cu2": {"Vzz_1e21_V_per_m2": 1.18, "asymmetry": 0.0, "Vzz_axis": "along c", "isotope": "63Cu", "quadrupole_coupling_size_MHz": 6.26, "highest_NQR_line_MHz": 3.13}, "Sn": {"Vzz_1e21_V_per_m2": null}}}, "ground_state": {"method": "r²SCAN", "program": "dft", "energy_above_hull_meV_per_atom": 68, "magnetic_order": "none"}, "notes_on_the_results": {"notes": ["In 10²¹ V/m², Vzz comes out as +0.05 (asymmetry 0.00) at Sn. That isn't given as a value, since it changes much with the k-points.", "By Löwdin's projections, Cu1's d orbitals hold 9.78 electrons, and dxy + dx²−y² − (dxz + dyz)/2 − dz² is −0.04, with z along the axis of Vzz; Cu2's d orbitals hold 9.78 electrons, and dxy + dx²−y² − (dxz + dyz)/2 − dz² is +0.02, with z along the axis of Vzz. These counts move charge from anions to cations, so they compare only between sites with like neighbours, and to about 0.03 electron. A positive imbalance makes Vzz more positive, but uneven p orbitals, which aren't counted, often outweigh it.", "The remaining notes are on the crystal's structure and ground state.", "Another structure of this formula, one from the Materials Project in space group P6_3/mmc, lies 41 meV per atom below the crystal."]}, "run_times": {"this_property": ["r²SCAN single point with electric field gradients (4 atoms, 18,000 k-points): 20 s on 16 vCPUs (AMD EPYC).", "r²SCAN single point with electric field gradients (4 atoms, 6,615 k-points): 24 s on 4 vCPUs (AMD EPYC).", "r²SCAN single point (4 atoms, 3,456 k-points): 23 s on 4 vCPUs (AMD EPYC).", "Together these used 8.5 vCPU-minutes."]}}